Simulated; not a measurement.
{"formula": "Fe(NO3)3·5H2O", "space_group": "P-1", "property": "magnetic ground state among collinear orders", "method": {"name": "r²SCAN+U+rVV10 (U = 2.5 eV on Fe)", "program": "dft", "known_error": "On oxides and halides with a U in our tests, it told rightly whether a magnet has a net moment or is an antiferromagnet in 158 of 184, missed measured ordered moments by 0.3 μB on average, and gave an order to 10 of 11 that really have none. Its competing phases and elements may have used any of our builds. Put on one zero, their energies agreed within 0.13 meV per atom in nine of ten, but about one magnetic run in fifty ended in another state."}, "notes": ["The moments are spins alone, and a site's is that within a sphere whose radius is about 0.4 of its atom's shortest bond.", "A label such as O1 counts that element's sites, in the structure's order.", "In our tests on oxides, the gap in r²SCAN with a U missed measured ones by 0.5 eV on average, and was about as often too wide as too narrow."], "caution": "Some of these results are doubtful; see the notes after them.", "structure": {"cell": {"a": 6.742, "b": 7.021, "c": 11.399, "alpha": 84.97, "beta": 81.54, "gamma": 70.1}, "sites": [["Fe", "2i", 0.2306, 0.2737, 0.2443], ["N", "2i", 0.1397, 0.345, 0.7244], ["N", "2i", 0.2366, 0.7786, 0.0383], ["N", "2i", 0.2847, 0.7174, 0.4645], ["H", "2i", 0.0312, 0.0225, 0.228], ["H", "2i", 0.0244, 0.311, 0.0543], ["H", "2i", 0.0827, 0.8654, 0.6481], ["H", "2i", 0.2591, 0.3267, 0.0077], ["H", "2i", 0.2738, 0.0883, 0.4579], ["H", "2i", 0.2824, 0.3166, 0.461], ["H", "2i", 0.4259, 0.5349, 0.2644], ["H", "2i", 0.447, 0.9351, 0.1433], ["H", "2i", 0.4322, 0.6118, 0.8433], ["H", "2i", 0.4289, 0.0511, 0.7492], ["O", "2i", -0.0078, 0.8592, 0.7254], ["O", "2i", 0.0369, 0.541, 0.3101], ["O", "2i", 0.0768, 0.8588, 0.1088], ["O", "2i", 0.1658, 0.3011, 0.0756], ["O", "2i", 0.215, 0.3976, 0.8023], ["O", "2i", 0.2199, 0.6804, 0.9543], ["O", "2i", 0.2264, 0.1815, 0.6742], ["O", "2i", 0.223, 0.879, 0.5225], ["O", "2i", 0.2647, 0.5607, 0.5156], ["O", "2i", 0.3058, 0.2026, 0.4111], ["O", "2i", 0.3632, 0.7251, 0.3592], ["O", "2i", 0.4143, 0.79, 0.0471], ["O", "2i", 0.4321, 0.431, 0.2094], ["O", "2i", 0.475, 0.0296, 0.1931]], "relaxed_in": "r²SCAN+U+rVV10 (U = 2.5 eV on Fe)", "starting_structure": "a measured one from the Crystallography Open Database"}, "values": {"magnetic_order": "ferromagnetic", "kind_of_order_is_decided_in_this_method": false, "net_moment_μB_per_formula_unit": 5.0, "magnetisation_T": 0.23, "site_moments_μB": {"Fe": 4.09, "O1": 0.04, "O2": 0.06, "O4": 0.03, "O10": 0.04, "O13": 0.04, "O14": 0.04}, "list_of_orders": [{"order": "spins opposed in none of the Fe–Fe pairs at 6.70 Å, all at 6.74 Å and none at 6.88 Å", "energy_meV_per_magnetic_atom": -0.3}, {"order": "spins opposed in none of the Fe–Fe pairs at 6.70 Å, all at 6.74 Å and all at 6.88 Å", "energy_meV_per_magnetic_atom": -0.3}, {"order": "spins opposed in all of the Fe–Fe pairs at 6.70 Å, all at 6.74 Å and none at 6.88 Å", "energy_meV_per_magnetic_atom": -0.3}, {"order": "spins opposed in all of the Fe–Fe pairs at 6.70 Å, all at 6.74 Å and all at 6.88 Å", "energy_meV_per_magnetic_atom": -0.3}, {"order": "parallel spins", "energy_meV_per_magnetic_atom": 0}]}, "ground_state": {"method": "r²SCAN+U+rVV10", "program": "dft", "energy_above_hull_meV_per_atom": 0}, "notes_on_the_results": {"notes": ["By their coarse meshes of k-points, the list's energies can be several meV off.", "The lowest orders that were compared lie within 1 meV per magnetic atom of each other, so in this method the crystal would order only below about 10 K, if at all, unless other pairs of spins couple more strongly.", "The magnetic order is undecided, since the lowest states are too close to rank with confidence. One of them has opposed spins and no net moment, and the values are for another.", "No state is clearly lower than this one, of those found from 17 collinear starts. The list's distances and energies, per Fe, are from rougher runs with fewer k-points, on the structure relaxed from parallel spins. With the full k-points, and relaxed only where that promised a gain, the best other state lies 0.3 meV per Fe lower. That is so slight that parallel spins are shown by convention. The list leaves out further states, from −0.3 up."]}}